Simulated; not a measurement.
{"formula": "Zr2NiRuSb2", "space_group": "I-42d", "property": "quasiparticle band gap", "method": {"name": "G₀W₀ from r²SCAN with the DFT code's correction for the incomplete basis, without phonons or spin–orbit coupling, but for the values that name the coupling", "program": "The DFT code, with the basis correction from", "known_error": "In our tests on 9 compounds of Fe, Co or Ni, G₀W₀ from r²SCAN with the basis correction and the self-energy's diagonal alone missed 9 measured band gaps by 0.3 eV on average (by 35% in the median) and by 0.4 at worst, and was too wide in 8 and too narrow in 1. Spin–orbit coupling was included in 7 of those tests."}, "notes": ["If the gap lies between d levels of Ni, it is among the least sure in GW, and can change by over 0.5 eV with the functional that GW starts from.", "For the gap with spin–orbit coupling, each band edge is moved as the coupling moves it in r²SCAN.", "Coordinates of k are in the reciprocal axes of the conventional cell."], "structure": {"cell": {"a": 6.215, "c": 12.415}, "sites": [["Zr", "8d", 0.2473, 0.25, 0.125], ["Ni", "4a", 0, 0, 0], ["Ru", "4b", 0, 0, 0.5], ["Sb", "8d", 0.7535, 0.25, 0.125]], "relaxed_in": "r²SCAN", "starting_structure": "a calculated one from the Open Quantum Materials Database"}, "values": {"band_gap_eV": 0.79, "gap_type": "indirect", "valence_top_at": "Γ", "conduction_bottom_at": "near k = (0, 0, 0.78)", "least_direct_gap_eV": 1.05, "least_direct_gap_at": "Γ", "numerical_error_eV": 0.25, "quasiparticle_weight_at_valence_top": 0.76, "quasiparticle_weight_at_conduction_bottom": 0.74, "gap_between_the_same_states_in_r²SCAN_eV": 0.63, "gap_between_the_same_states_with_bare_exchange_eV": 3.6, "band_gap_with_spin_orbit_eV": 0.79, "least_direct_gap_with_spin_orbit_eV": 1.04}, "ground_state": {"method": "r²SCAN", "program": "dft", "energy_above_hull_meV_per_atom": 0, "band_gap_eV": 0.63, "band_gap_with_spin_orbit_eV": 0.63, "magnetic_order": "none"}, "notes_on_the_results": {"notes": ["On 64 k-points, with the screening and the empty bands cut off at 100 eV, G₀W₀'s gap is an unconverged 1.01 eV between the final edge states. Extrapolating the mesh, from 32 and 64 points, changes that by 0.00 eV. The DFT code's own correction for the incomplete basis, taken from two further runs on that finer mesh, one without it and one with it and with the program's own choice of bands and screening cutoff, changes it by −0.22 eV. An edge lies between the mesh's points, where the correction is interpolated. The numerical error is about ±0.25 eV, mostly from the basis. The basis's share of that error isn't measured for this crystal, but is taken as 40% of the correction, and at least 0.25 eV.", "The compact d levels of Ni and Ru converge very slowly with the basis in GW, so where they form a band edge, the gap rests on the DFT code's correction for that basis, and may be off by a few tenths of an eV. Its accuracy isn't established for Ru, where the error may be larger.", "Spin–orbit coupling changes r²SCAN's gap by under 0.02 eV.", "As is usual, this G₀W₀ takes only the self-energy's diagonal, and linearises the quasiparticle equation. The weights Z are from the runs without the basis correction.", "The DFT code gives the quasiparticle levels and their correction for the basis, and our own scripts extrapolate them in k-points and interpolate them onto a denser mesh of k-points."]}, "run_times": {"this_property": ["G₀W₀@r²SCAN quasiparticle energies with their ground state, 2 runs (12 atoms, 633 bands, 100 eV screening cutoff): 25 s (32 k-points) and 52 s (4×4×4 k-mesh) on 16 vCPUs (AMD EPYC).", "r²SCAN single point with band energies, 2 runs (12 atoms, 5×5×5 k-mesh): 15 s (bands at 2 k-points) and 17 s (bands at 8 k-points) on 4 vCPUs.", "G₀W₀@r²SCAN quasiparticle energies without the basis correction, with their ground state (12 atoms, 4×4×4 k-mesh, 633 bands, 100 eV screening cutoff): 60 s on 16 vCPUs (Intel Xeon).", "G₀W₀@r²SCAN quasiparticle energies with the basis correction, with their ground state (12 atoms, 4×4×4 k-mesh, 423 bands, 100 eV screening cutoff): 65 s on 16 vCPUs (Intel Xeon).", "r²SCAN+SOC single point with band energies (12 atoms, 75 k-points, with a search for the band edges over many further k-points): 25 s on 16 vCPUs (AMD EPYC).", "Together these used 63 vCPU-minutes."]}}